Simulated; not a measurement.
{"formula": "Y3Mg2Pd3", "space_group": "P6_3/mcm", "property": "orbital make-up of the electronic states", "method": {"name": "r²SCAN, with Löwdin's projections of the states", "program": "our DFT code", "known_error": "In our tests on 61 crystals, our DFT code and VASP agreed within 0.05 eV on a centre and 1 point on a share nine times in ten, but another choice of orbitals often changes a share by 10 to 60% of itself, and typically moves a centre by 0.1 eV, or by 0.3 for an early metal's d and 0.7 for a metal's p."}, "notes": ["Our DFT code projects the states on free atoms' orbitals, made orthogonal by Löwdin's method, and our own script averages over energy, so counts and shares are approximate.", "A shell's centre is the mean energy of the middle 80% of its filled states, over all its element's atoms, and its marks are the means around their 10% and 90% points. Its count includes its share of the bonds, so a formally empty shell has one too.", "Energies are from the Fermi level, and states are counted down to −12 eV, or −17 for Y 4d. A shell may have gaps between its marks, so its centre is a mean and needn't be a level. Weight in a distant band can pull a mark far out, and the centre too.", "Densities of states are of both spins, and are converged to about 5%, except beside narrow peaks and in dips. Those at the Fermi level are averaged over about 0.1 eV, so beside a steep edge they take in its tail.", "The rest of the states lies in shells that aren't named, such as most elements' outer s, or in no orbital, as between the atoms. Most metals' empty p shells aren't projected on, so their neighbours' counts and shares take in part of that weight.", "The d shell of Y is wide enough to take in part of the neighbours' states, so its weight in the filled states and at the Fermi level can be too high."], "values": {"filled_shells": {"Y 4d": {"electrons_per_atom": 2.1, "centre_eV": -1.95, "lower_mark_eV": -4.1, "upper_mark_eV": -0.2}, "Pd 4d": {"electrons_per_atom": 9.4, "centre_eV": -3.39, "lower_mark_eV": -4.0, "upper_mark_eV": -2.6}}, "states_at_the_fermi_level_per_eV_per_atom": 0.72, "mean_states_per_eV_per_atom_in_ranges_from_the_fermi_level": {"−1.5 to 0 eV": 0.5, "−0.3 to 0 eV": 0.65, "0 to 0.3 eV": 0.68, "0 to 1.5 eV": 0.6}, "shares_at_the_fermi_level_percent": {"Y 4d": 61, "Pd 4d": 7, "the rest": 32}, "states_at_the_fermi_level_per_eV_per_atom_of_its_element": {"Y 4d": 1.16, "Pd 4d": 0.14}}, "structure": {"cell": {"a": 8.33, "c": 5.802}, "sites": [["Y", "6g", 0.2656, 0, 0.25], ["Mg", "4d", "1/3", "2/3", 0], ["Pd", "6g", 0.6041, 0, 0.25]], "relaxed_in": "r²SCAN", "starting_structure": "a calculated one from the Alexandria database"}, "ground_state": {"method": "r²SCAN", "program": "our DFT code", "energy_above_hull_meV_per_atom": 19, "magnetic_order": "none"}, "notes_on_the_results": {"notes": ["Within 1.5 eV of the Fermi level the density of states, per eV and atom and averaged over about 0.1 eV, is highest (0.81) at the upper end of that range. Within 1.5 eV of the Fermi level it is lowest (0.31) at +1.30 eV."]}, "run_times": {"this_property": ["Our DFT code, r²SCAN single point with density of states (16 atoms, 150 k-points, 972-point k-mesh for the density of states): 31 s on 16 vCPUs (AMD EPYC)."]}}